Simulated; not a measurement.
{"formula": "KCuO2", "space_group": "Cmcm", "property": "Bader charges", "method": {"name": "r²SCAN, with Bader's analysis of the density", "program": "our DFT code", "known_error": "In our tests on over 100 crystals, our DFT code's and VASP's mean charges of an element differed by 0.01 e in the median, and by about 0.3 e at most, in perchlorates, where our DFT code's match a calculation with all the electrons."}, "notes": ["A Bader charge is not an oxidation state: in a salt it's usually smaller, and in an alloy it also counts how the atoms share the space.", "Our own script averages the atoms' charges, and gives any maximum of the density on a bond between two like atoms of a non-metal or metalloid to those atoms.", "The remaining notes are on the crystal's structure and ground state.", "In our tests on oxides and fluorides of Cu or Ag that is beyond divalent, the gap in r²SCAN was typically 45 to 65% narrower than HSE06's, which may itself be too wide."], "caution": "The crystal's structure or ground state is in some doubt; see the notes after the results.", "structure": {"cell": {"a": 4.419, "b": 11.592, "c": 5.393}, "sites": [["K", "4c", 0, 0.1981, 0.25], ["Cu", "4c", 0, 0.4977, 0.25], ["O", "8f", 0, 0.3949, -0.0044]], "relaxed_in": "r²SCAN", "starting_structure": "a measured one from the Crystallography Open Database"}, "values": {"mean_charges_e": {"K": 0.86, "Cu": 1.22, "O": -1.04}, "mean_basin_volumes_Å3": {"K": 20.3, "Cu": 13.5, "O": 16.7}}, "ground_state": {"method": "r²SCAN", "program": "our DFT code", "energy_above_hull_meV_per_atom": 0, "magnetic_order": "none"}, "notes_on_the_results": {"notes": ["The basins leave out 3% of the cell, where the density is under 0.001 electrons per bohr³.", "The remaining notes are on the crystal's structure and ground state.", "Learned potentials relaxed some other structures of this formula and put them higher, and DFT didn't calculate them, so one may still be lower."]}, "run_times": {"this_property": ["Our DFT code, r²SCAN single point with Bader charges (8 atoms, 320 k-points): 13 s on 4 vCPUs (AMD EPYC)."]}}